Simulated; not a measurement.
{"formula": "Sc2Rh5GeB2", "space_group": "P4/mbm", "property": "Seebeck coefficient against doping and temperature", "of": {"carriers": "holes"}, "method": {"name": "Boltzmann equation at a constant relaxation time, on r²SCAN's bands with spin–orbit coupling", "program": "The DFT code and BoltzTraP2 26.3.1", "known_error": "In our tests on six undoped semimetals at 300 K, it had the wrong sign in four, and missed the measured coefficients by 9 to 177 μV/K. In later tests with the DFT code on ScAs and WSi₂, whose bands overlap by over 1 eV, it had the right signs, and missed their small coefficients by up to 7 μV/K. Our only test on a doped crystal whose bands overlap by over 0.1 eV in r²SCAN was Cu₃SbSe₄, which is really a semiconductor, and there it missed measured coefficients by up to 340 μV/K. Our checks add no k-points between the lines that a note describes, so a value can occasionally be off by several times what they show, above all where many bands cross near an edge, as in a supercell."}, "notes": ["Each mass is that of one parabolic band with as many holes and the same conductivity or Seebeck coefficient. Those are of the holes alone, and count the undoped crystal's own among them. The Seebeck mass is null where no such band was found.", "The values without an axis are for grains of all orientations side by side.", "While one sign of carrier conducts, the coefficient depends on how the relaxation time changes with energy, and not on its length. The second set of values has scattering in proportion to the density of states, which in doped crystals missed measurements by more, nearly always falling short, and sometimes had the wrong sign. Among undoped semimetals it had the measured sign in CoSi, NbP, NbAs, TaAs and ScAs, but on r²SCAN's bands not in Fe₂VAl.", "Doping only moves the Fermi level in the static crystal's bands, which is crude at 10²¹ per cm³. Phonon drag and polarons are left out, and whether the crystal can be so doped or so heated isn't calculated."], "caution": "Some of these results are doubtful; see the notes after them.", "structure": {"cell": {"a": 9.141, "c": 3.144}, "sites": [["Sc", "4g", 0.1742, 0.6742, 0], ["Rh", "2c", 0, 0.5, 0.5], ["Rh", "8j", 0.0717, 0.2152, 0.5], ["Ge", "2a", 0, 0, 0], ["B", "4g", 0.3761, 0.8761, 0]], "relaxed_in": "r²SCAN", "starting_structure": "a calculated one from the Materials Cloud three-dimensional crystals database, as copied in the data set Massive Atomic Diversity"}, "values": {"net_doping_per_cm3": [1e+18, 1e+19, 1e+20, 1e+21], "seebeck_coefficient_microvolt_per_K": {"300 K": [-12, -12, -12, -12], "600 K": [-24, -24, -24, -23], "900 K": [-33, -33, -33, -32]}, "seebeck_coefficient_with_scattering_by_density_of_states_microvolt_per_K": {"300 K": [0, 0, -1, -6], "600 K": [-7, -8, -8, -15], "900 K": [-15, -15, -16, -23]}, "seebeck_coefficient_by_axis_microvolt_per_K": {"a": {"300 K": [-11, -11, -11, -15], "600 K": [-24, -24, -24, -25], "900 K": [-36, -36, -35, -28]}, "c": {"300 K": [-13, -13, -13, -11], "600 K": [-24, -24, -24, -23], "900 K": [-33, -33, -33, -34]}}, "conductivity_over_relaxation_time_1e18_per_ohm_m_s": {"300 K": [170, 170, 170, 150], "600 K": [170, 170, 170, 150], "900 K": [170, 170, 170, 150]}, "conductivity_over_relaxation_time_by_axis_1e18_per_ohm_m_s": {"a": {"300 K": [48, 48, 48, 42], "600 K": [48, 48, 47, 42], "900 K": [48, 48, 48, 44]}, "c": {"300 K": [420, 410, 410, 370], "600 K": [420, 420, 410, 370], "900 K": [420, 420, 410, 380]}}, "undoped_seebeck_coefficient_microvolt_per_K": {"300 K": -12, "600 K": -24, "900 K": -33}, "undoped_seebeck_coefficient_with_scattering_by_density_of_states_microvolt_per_K": {"300 K": 0, "600 K": -7, "900 K": -15}, "undoped_seebeck_coefficient_by_axis_microvolt_per_K": {"a": {"300 K": -11, "600 K": -24, "900 K": -36}, "c": {"300 K": -13, "600 K": -24, "900 K": -33}}, "undoped_conductivity_over_relaxation_time_1e18_per_ohm_m_s": {"300 K": 170, "600 K": 170, "900 K": 170}, "undoped_conductivity_over_relaxation_time_by_axis_1e18_per_ohm_m_s": {"a": {"300 K": 48, "600 K": 48, "900 K": 48}, "c": {"300 K": 420, "600 K": 420, "900 K": 420}}, "undoped_carriers_of_each_sign_per_cm3": {"300 K": 5e+21, "600 K": 5e+21, "900 K": 5.1e+21}, "fermi_level_below_the_valence_band_top_eV": {"300 K": [0.93, 0.93, 0.93, 1.0], "600 K": [0.93, 0.93, 0.94, 1.0], "900 K": [0.94, 0.94, 0.94, 1.0]}, "conductivity_mass_in_electron_masses": {"300 K": [3.7, 3.7, 3.8, 4.2], "600 K": [3.8, 3.8, 3.8, 4.2], "900 K": [3.7, 3.7, 3.7, 4.0]}, "seebeck_mass_in_electron_masses": {"300 K": [null, null, null, null], "600 K": [null, null, null, null], "900 K": [null, null, null, null]}, "overlap_of_these_bands_eV": 1.53}, "ground_state": {"method": "r²SCAN", "program": "dft", "energy_above_hull_meV_per_atom": 0, "magnetic_order": "none"}, "notes_on_the_results": {"notes": ["The undoped crystal's own electrons and holes change the coefficient by 10 μV/K or more up to 10²¹ per cm³ at 300 K, up to 10²¹ at 600 K and up to 10²¹ at 900 K, and the second set's often at heavier doping and lower temperature too. Those values, of which some even have their sign reversed, hang on the overlap, and on giving electrons and holes the same relaxation time. r²SCAN can close a real gap. HSE06 gives these bands no gap.", "The bands have an overlap of 1.53 eV, against an overlap of 1.47 eV without spin–orbit coupling. A narrow gap or an overlap can change much with the method, and these results with it.", "Within 0.3 eV of their top, the valence bands have maxima at a point near k = (0.5, 0, 0.21) (4 valleys). Here k is in the reciprocal axes of the conventional cell. Valleys with a barrier of under 15 meV between them count as one. Where two bands cross, the interpolation can make the crossing look like a valley.", "The sums count the calculated bands' states within 1.2 eV of the band edges, with BoltzTraP2's limit on the Fermi function's argument (fd._FD_XMAX) set to 60. For the second set, our script finds the mean squared velocity at each energy in bins of 0.005 meV, on up to eight randomly shifted k-meshes.", "BoltzTraP2 interpolated the bands from 1,636 k-points that symmetry leaves distinct, and misses further points in and around the overlap by about 2 meV. The crystal's lattice planes lie up to 9.1 Å apart, so each k-point near a band edge was put on a line of 12 across the zone, at right angles to those planes. As a check, the sums were repeated with lines of half as many, and on a coarser mesh of the interpolated bands, each time with other random shifts. That changes the given tables of Seebeck coefficients and conductivities by 3% or less, with a coefficient's size taken as at least 86 μV/K and at most 500.", "If the real crystal has a gap, even HSE06 may leave it too narrow or closed, since the structure was relaxed without one, which can move the bonds that set it.", "The undoped values hang on the overlap, and the coefficient above all on the assumption that electrons and holes have the same relaxation time.", "No doping that was calculated gives the coefficient the carriers' own sign, so they have no power factor."]}, "run_times": {"this_property": ["r²SCAN+SOC single point with band energies, 6 runs (20 atoms, 224 k-points): from 39 s (bands at 27 k-points) to 1.9 min (bands at 128 k-points) on 16 vCPUs (AMD EPYC), summing to 9.0 min.", "r²SCAN+SOC single point with band energies, 7 runs (20 atoms, 224 k-points): from 98 s (bands at 143 k-points) to 3.1 min (bands at 142 k-points) on 16 vCPUs (Intel Xeon), summing to 14 min.", "BoltzTraP2, band interpolation and Boltzmann transport, 3 runs (20 atoms, 30 bands): from 64 s (1,297 irreducible k-points) to 1.8 min (1,636 irreducible k-points) on 4 vCPUs (AMD EPYC), summing to 4.0 min.", "BoltzTraP2, band interpolation and search for valleys (20 atoms, 30 bands, 647 irreducible k-points): 11 s on 4 vCPUs (Intel Xeon).", "Together these used 6.5 vCPU-hours."]}}